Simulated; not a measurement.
{"formula": "BiSbAs", "space_group": "Cm", "property": "electric field gradients and quadrupole couplings", "method": {"name": "r²SCAN+rVV10", "program": "dft", "known_error": "These runs use's own PAW data, which differ from the ground state's."}, "notes": ["Spin–orbit coupling is left out, which can move the gradients at and beside Bi and Sb. In our tests it moved some heavy elements' by next to nothing, and Bi's in Bi₂Se₃ by over half."], "caution": "Some of these results are doubtful; see the notes after them.", "values": {"sites": {"Bi1": {"Vzz_1e21_V_per_m2": -12.1, "asymmetry": 0.65, "Vzz_axis": "at 68° to its shortest bond (to As)", "isotope": "209Bi", "quadrupole_coupling_size_MHz": 124, "highest_NQR_line_MHz": 19.9}, "Bi2": {"Vzz_1e21_V_per_m2": -13.0, "asymmetry": 0.58, "Vzz_axis": "at 34° to its shortest bond (to As)", "isotope": "209Bi", "quadrupole_coupling_size_MHz": 133, "highest_NQR_line_MHz": 21.5}, "Sb1": {"Vzz_1e21_V_per_m2": -7.75, "asymmetry": 0.21, "isotope": "121Sb", "quadrupole_coupling_size_MHz": 102, "highest_NQR_line_MHz": 30.3}, "Sb2": {"Vzz_1e21_V_per_m2": 9.23, "asymmetry": 0.67, "isotope": "121Sb", "quadrupole_coupling_size_MHz": 121, "highest_NQR_line_MHz": 33.9}, "As1": {"Vzz_1e21_V_per_m2": -3.17, "asymmetry": 0.28, "isotope": "75As", "quadrupole_coupling_size_MHz": 23.8, "highest_NQR_line_MHz": 12.1}, "As2": {"Vzz_1e21_V_per_m2": -5.06, "asymmetry": 0.94, "isotope": "75As", "quadrupole_coupling_size_MHz": 38.1, "highest_NQR_line_MHz": 21.7}}}, "structure": {"cell": {"a": 18.7, "b": 4.23, "c": 4.466, "beta": 99.22}, "sites": [["Bi", "2a", 0, 0, 0], ["Bi", "2a", 0.3406, 0, 0.3253], ["Sb", "2a", 0.1611, 0, 0.0759], ["Sb", "2a", 0.6755, 0, 0.6466], ["As", "2a", 0.4931, 0, 0.4132], ["As", "2a", 0.8226, 0, 0.7277]], "relaxed_in": "r²SCAN+rVV10", "starting_structure": "a calculated one from the Alexandria database"}, "ground_state": {"method": "r²SCAN+rVV10", "program": "dft", "energy_above_hull_meV_per_atom": null, "magnetic_order": "none"}, "notes_on_the_results": {"notes": ["The gradients are for atoms at rest. Vzz is the tensor's principal value of largest size. A coupling is the size of eQVzz/h, for the isotope's tabulated quadrupole moment Q (Stone, IAEA, INDC(NDS)-0833, 2021, and for Bi arXiv:2503.19488). A site's number counts its element's sites in the structure's order.", "By Löwdin's projections in the DFT code, Bi1's p orbital along the axis of Vzz holds 0.98 electrons, and the two across it 0.90 each on average; Bi2's p orbital along the axis of Vzz holds 0.96 electrons, and the two across it 0.89 each on average. These counts move charge from anions to cations, so they compare only between sites with like neighbours, and to about 0.03 electron. In our tests an imbalance of under 0.2 electron followed the gradient poorly.", "At Sb1, Sb2, As1 and As2, a coarser mesh of k-points may change the gradient by up to a quarter, or by 0.04 × 10²¹ V/m² where it is small.", "Where the asymmetry is near 1, Vzz's sign and axis say little.", "The remaining notes are on the crystal's structure and ground state.", "We don't give the energy above the hull, which is in doubt."]}, "run_times": {"this_property": ["r²SCAN+rVV10 single point with electric field gradients (6 atoms, 2,352 k-points): 2.0 min on 16 vCPUs (Intel Xeon).", "r²SCAN+rVV10 single point with electric field gradients on a coarser k-mesh as a check (6 atoms, 1,125 k-points): 4.1 min on 4 vCPUs (Intel Xeon).", "r²SCAN+rVV10 single point (6 atoms, 243 k-points): 32 s on 4 vCPUs (AMD EPYC).", "Together these used 50 vCPU-minutes."]}}